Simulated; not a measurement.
{"formula": "ZrFeNiSi2", "space_group": "I-4m2", "property": "Bader charges", "method": {"name": "r²SCAN, with Bader's analysis of the density", "program": "our DFT code", "known_error": "In our tests on over 100 crystals, our DFT code's and VASP's mean charges of an element differed by 0.01 e in the median, and by about 0.3 e at most, in perchlorates, where our DFT code's match a calculation with all the electrons."}, "notes": ["A Bader charge is not an oxidation state: in a salt it's usually smaller, and in an alloy it also counts how the atoms share the space.", "Our own script averages the atoms' charges, and gives any maximum of the density on a bond between two like atoms of a non-metal or metalloid to those atoms.", "Electrons between the atoms, as in an electride, count as an atom's unless the density has a maximum there.", "The remaining notes are on the crystal's structure and ground state.", "r²SCAN puts the magnetic metals Cr, Fe and Co too low in energy beside many of their compounds, so one that has been made can seem unstable, most of all where that element is among its competing phases.", "A non-collinear magnetic order, of which none was calculated, may be lower.", "r²SCAN can give a metal moments that are too large, or that the real one lacks, and can choose the wrong order."], "caution": "The crystal's structure or ground state is in some doubt; see the notes after the results.", "values": {"mean_charges_e": {"Zr": 1.68, "Fe": -0.4, "Ni": -0.66, "Si": -0.31}, "mean_basin_volumes_Å3": {"Zr": 13.7, "Fe": 12.8, "Ni": 13.0, "Si": 14.5}}, "structure": {"cell": {"a": 3.766, "c": 9.651}, "sites": [["Zr", "2a", 0, 0, 0], ["Fe", "2c", 0, 0.5, 0.25], ["Ni", "2d", 0, 0.5, 0.75], ["Si", "4e", 0, 0, 0.3786]], "relaxed_in": "r²SCAN", "starting_structure": "a calculated one from the Alexandria database"}, "ground_state": {"method": "r²SCAN", "program": "our DFT code", "energy_above_hull_meV_per_atom": 25, "magnetic_order": "antiferromagnetic"}, "notes_on_the_results": {"notes": ["The remaining notes are on the crystal's structure and ground state.", "In its magnetic order, a distortion strains the crystal by up to 0.2%, which is averaged out in the structure that is given."]}, "run_times": {"this_property": ["Our DFT code, r²SCAN single point with Bader charges (10 atoms, 1,152 k-points, spin-polarised): 79 s on 16 vCPUs (AMD EPYC)."]}}